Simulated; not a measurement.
{"material": "amorphous Sb₂₅As₅Te₄₅Se₂₅", "nominal_atomic_percent": {"As": 5.0, "Sb": 25.0, "Se": 25.0, "Te": 45.0}, "how_its_cells_were_made": "A learned potential (a NEP) cooled 6 melts of about 100 atoms (starting temperature 1200 K) at 0.7 K/ps, under 0.3 GPa, and another, PET-MAD, annealed them. VASP, in r²SCAN+rVV10 without spin, then relaxed each glass's atoms and volume at 0 K. The melts were cooled under a load, which was chosen to bring six trial glasses near their measured densities. So fast a quench leaves more disorder than a real glass has, and the composition may really crystallise or unmix.", "cell": "Number 4 of 6. One cell's values scatter about the glass's.", "atoms_in_the_cell": {"As": 5, "Sb": 25, "Se": 25, "Te": 45}, "structure": {"method": "A learned potential's quench, last relaxed in r²SCAN+rVV10 by our DFT code.", "cubic_cell_side_angstrom": 14.975, "positions_angstrom": {"As": [[1.38, 0.68, 5.96], [12.45, 5.14, 12.4], [2.91, 3.85, 5.01], [8.78, 6.55, 9.05], [5.55, 2.71, 14.8]], "Sb": [[10.27, 1.38, 4.05], [2.36, 12.36, 10.05], [5.71, 8.44, 8.61], [9.68, 12.07, 10.23], [13.33, 0.6, 7.78], [10.88, 1.06, 0.09], [1.9, 5.96, 3.64], [5.75, 11.05, 11.35], [14.11, 4.33, 1.44], [8.06, 13.15, 2.02], [0.21, 13.74, 13.55], [2.75, 11.09, 5.15], [12.21, 4.62, 8.29], [14.17, 8.44, 2.43], [11.37, 10.24, 7.32], [10.74, 10.55, 3.38], [3.78, 7.95, 11.82], [6.77, 14.32, 9.23], [1.92, 1.43, 0.66], [2.17, 4.79, 13.18], [7.65, 8.84, 0.22], [2.7, 12.03, 1.44], [7.37, 13.81, 13.39], [8.8, 12.87, 6.01], [10.21, 6.39, 1.24]], "Se": [[4.57, 11.52, 6.9], [7.68, 6.66, 1.71], [9.26, 10.07, 5.57], [14.32, 5.29, 3.87], [8.95, 14.53, 10.81], [1.29, 2.31, 4.17], [0.58, 2.02, 7.97], [2.7, 13.85, 14.42], [7.52, 11.74, 8.74], [4.01, 10.29, 13.19], [7.94, 11.11, 12.74], [1.73, 4.2, 1.1], [4.79, 10.45, 3.54], [5.87, 13.31, 0.56], [5.3, 13.73, 11.76], [6.42, 8.03, 11.09], [14.26, 14.62, 5.49], [11.2, 12.77, 8.07], [7.32, 1.71, 13.59], [12.06, 2.56, 6.62], [10.53, 13.39, 4.16], [8.0, 10.36, 2.31], [3.31, 9.06, 9.35], [10.17, 8.47, 14.62], [5.44, 5.92, 7.87]], "Te": [[6.0, 2.39, 9.39], [8.21, 4.32, 6.04], [2.76, 13.74, 3.87], [5.08, 6.78, 5.49], [0.07, 12.48, 2.36], [3.47, 2.01, 13.31], [13.13, 10.86, 5.22], [4.88, 1.24, 1.99], [2.41, 7.6, 5.97], [4.55, 6.03, 14.04], [12.41, 7.15, 10.59], [13.47, 3.24, 10.75], [13.59, 6.84, 0.16], [0.92, 7.58, 12.69], [1.95, 9.02, 0.84], [4.25, 8.34, 2.19], [6.48, 13.3, 4.33], [8.7, 0.65, 7.28], [10.08, 4.29, 4.0], [8.6, 1.36, 1.74], [0.84, 14.59, 10.92], [0.45, 6.28, 10.18], [9.79, 8.09, 10.89], [14.29, 9.6, 8.78], [3.37, 1.57, 9.39], [12.54, 1.15, 2.36], [5.0, 3.71, 3.35], [3.24, 5.16, 10.47], [12.16, 13.35, 12.23], [5.74, 4.17, 11.62], [11.34, 1.49, 10.58], [1.03, 10.85, 12.42], [13.22, 10.82, 11.76], [14.15, 7.97, 6.39], [9.45, 3.9, 9.9], [10.42, 6.65, 7.08], [9.97, 4.52, 12.58], [13.29, 10.71, 0.97], [3.83, 14.02, 7.89], [10.64, 13.19, 14.69], [14.83, 5.36, 7.31], [14.49, 1.58, 13.94], [6.93, 1.87, 5.41], [11.49, 7.7, 3.5], [0.51, 11.94, 7.93]]}}, "density": {"method": "The volume that VASP's r²SCAN+rVV10 gave after the learned potential's quench.", "known_error": "It was about 4% under the measured density in 32 chalcogenide glasses and films.", "g_per_cm3": 5.51}, "thermal_conductivity": {"method": "Calculated by the harmonic theory of Allen and Feldman, in r²SCAN+rVV10 without spin, by our plane-wave PAW DFT code. That relaxed the cell's atoms again at its volume, to 0.003 eV/Å, and found its force constants by perturbation theory, at 300 eV and Γ. They were interpolated to 4×4×4 wavevectors. The long-ranged forces of the Born charges are left out in this cell, where the filled and empty levels at that k-point, which may be a defect's, lie within 0.5 eV, and the levels there are smeared by 0.05 eV. A mode's diffusivity sums its couplings to the others by the heat flux, and we gave that sum's delta function a Gaussian's standard deviation of 0.29 meV, which is four spacings of the lower half of the modes. The modes have Bose–Einstein statistics, and the structure is frozen at every temperature. Anharmonicity, the long free paths of sound waves, any electrons' heat and a film's interfaces are left out.", "known_error": "It usually reads low, and it failed its check on changes. For about 35 chalcogenide glasses and films at room temperature, it gave a median of about 0.75 of the measured value, and 0.6 to 1.15 for eight in ten. Most bulk selenides read about 0.7, as did Ge₂Sb₂Te₅, the best-measured film, while one laboratory's films and two Te-rich glasses mostly read high. It followed the changes among bulk Ge–Ga–Se glasses, but among like tellurides it did worse than assuming none. Other temperatures are unchecked, and many such glasses soften or crystallise below 600 K.", "cautions": ["Some of these results are doubtful; see the notes after them."], "at_300_k_w_per_m_k": 0.144, "along_x_y_and_z_at_300_k_w_per_m_k": [0.127, 0.162, 0.143], "by_temperature_w_per_m_k": {"100 K": 0.134, "150 K": 0.14, "200 K": 0.142, "250 K": 0.143, "300 K": 0.144, "400 K": 0.144, "500 K": 0.145, "600 K": 0.145}, "notes_on_the_results": {"cautions": ["In this cell, some interpolated modes away from Γ are imaginary, and are left out."]}}, "run_times": ["r²SCAN+rVV10 relaxation, perturbation theory and Allen–Feldman sums in our DFT code (100 atoms): 3,149 s on 16 vCPUs (AMD EPYC)."]}